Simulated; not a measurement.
{"formula": "Ni4Sb3Se5", "space_group": "R3", "property": "optical response and colour of a metal", "method": {"name": "r²SCAN", "program": "dft", "known_error": "In our tests on 21 metals, its reflectance near 633 nm missed the measured one by 4 percentage points in the median, but by 19 to 28 in copper, TiN and AuAl₂, and in an earlier test by 38 in VN."}, "notes": ["The spectrum is that of independent particles, without local fields or spin–orbit coupling. The free electrons' damping isn't calculated, but taken as 0.1 eV. The transitions between bands are smeared by 0.1 eV, and their lifetimes, which would smooth peaks and dips, are left out.", "A reflectance is a flat surface's at normal incidence, and the colour is that of its mirror reflection in daylight. They and ε are means over polarisations. The film is free-standing and has that mean ε, and the sunlight is AM1.5G. The sphere is far smaller than the wavelength, and a value for a range is a mean over photon energy.", "The lowest plasmon is taken as the first energy at which ε₁ rises through zero with an ε₂ under 2, or under 5 if that zero is sharp. The strongest peak of energy loss can lie far higher."], "values": {"unscreened_plasma_energy_of_free_electrons_eV": 2.88, "least_unscreened_plasma_energy_over_polarisations_eV": 2.68, "polarisation_of_plasmon_and_onset": "along c", "lowest_plasmon_eV": 6.2, "interband_onset_eV": null, "reflectance_percent": {"450 nm": 55, "550 nm": 53, "633 nm": 53, "650 nm": 52}, "permittivity_at_633_nm": {"ε1": 5.1, "ε2": 23}, "interband_ε2": {"0.5 eV": 94, "0.75 eV": 42, "1 eV": 21, "1.25 eV": 19, "1.5 eV": 24, "2 eV": 23, "3 eV": 18, "5 eV": 6.9}, "colour_CIELAB": {"L*": 78, "a*": 1, "b*": -1, "C*": 2}, "sunlight_absorbed_by_an_opaque_piece_percent": 44, "daylight_through_a_10_nm_film_percent": 21, "width_of_hyperbolic_range_eV": 0.0, "absorption_of_a_small_sphere_in_water_um2_per_um3": {"400 to 700 nm": 12, "700 to 1350 nm": 5.8}, "mean_interband_ε2_from_800_to_2500_nm": 34}, "structure": {"cell": {"a": 8.456, "c": 10.718}, "sites": [["Ni", "3a", 0, 0, 0], ["Ni", "9b", 0.0046, 0.5112, 0.9889], ["Sb", "9b", 0.0885, 0.4137, 0.5322], ["Se", "3a", 0, 0, 0.3564], ["Se", "3a", 0, 0, 0.6296], ["Se", "9b", 0.0026, 0.7514, 0.1175]], "relaxed_in": "r²SCAN", "starting_structure": "a calculated one, made by putting other elements into a structure from the Materials Project or the Crystallography Open Database and relaxing it with the learned potential PET-OMat"}, "ground_state": {"method": "r²SCAN", "program": "dft", "energy_above_hull_meV_per_atom": 42, "magnetic_order": "none"}, "notes_on_the_results": {"notes": ["The free electrons' plasma energy is 2.88 eV (2.7 across c and 3.3 along c). The plasmon is given for light polarised along c, where the crystal conducts best. That polarisation's ε₁ first rises through zero at 1.23 eV, but with an ε₂ of 20 that is too damped to count as a plasmon. The lowest zero that is sharp, or has little loss, is the plasmon at 6.20 eV. By axis, the lowest plasmons are: none under 8 eV (a zero at 0.21 eV is too damped) across c and 6.20 eV (a zero at 1.23 eV is too damped) along c.", "For light polarised along c, the ε₂ of the transitions between bands is already over 1 at 0.3 eV, the lowest energy that is looked at, so no onset is given. A clear window, in which it stays under 1 just above the plasmon, is looked for only where the plasmon lies under 5 eV.", "At 633 nm, depending on the polarisation, it reflects 51% across c and 57% along c, a contrast of 6 points.", "The absorption of a small sphere of it in water has no strong, clear peak between 0.5 and 5 eV, but rises to 78 μm² per μm³ by 5 eV. The sphere's plasmon needs ε₁ near −3.5 and a small ε₂.", "From 6.21 eV to 7.64 eV, ε₁ is negative for one polarisation and positive for another, and that is the widest of several such stretches. But to count as hyperbolic it has to be larger in size than ε₂ in both, and no such range is 0.05 eV wide. Within that stretch it comes nearest at 6.46 eV, where ε is −0.75 + 5.7i across c and 0.60 + 4.4i along c."]}, "run_times": {"this_property": ["r²SCAN single point with independent-particle optics (12 atoms, 250 k-points, 185 bands, k·p interpolation between the k-points): 3.1 min on 4 vCPUs (AMD EPYC)."]}}